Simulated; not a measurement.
{"formula": "FeRu6Al5", "space_group": "Immm", "property": "relaxed structure and formation energy", "method": {"name": "r²SCAN", "program": "dft", "known_error": "On magnetic metals in our tests, it missed measured formation enthalpies by 0.08 eV per atom and volumes by 2% on average. Its competing phases and elements may have used any of our builds. Put on one zero, their energies agreed within 0.13 meV per atom in nine of ten, but about one magnetic run in fifty ended in another state."}, "notes": ["A learned potential took the relaxation's first steps, and DFT finished it. No distortion of lower symmetry was looked for, except any that an order of spins or orbitals brings, so the crystal may be unstable against one.", "The hull is built from a list of measured and predicted phases of these elements, in the same method. Most of those were relaxed by a learned potential and then loosely by DFT, which in a few left the potential's cell as it was.", "In our tests the cohesive energies of 22 transition metals missed by 0.4 eV per atom on average, and a compound carries its elements' errors in proportion.", "The states at the Fermi level are averaged over about 0.1 eV.", "A label such as Ru1 counts that element's sites, in the structure's order.", "The formation energy is relative to ferromagnetic bcc Fe, hcp Ru and fcc Al.", "r²SCAN puts the magnetic metals Cr, Fe and Co too low in energy beside many of their compounds, so one that has been made can seem unstable, most of all where that element is among its competing phases. In our tests, the formation energies of CoSb, Co₂P, Zr₂Co, HfCo₂, FeGe, FeSi and Cr₃Si lay about 0.1 to 0.2 eV per atom above measured ones, but those of Pt's alloys with Cr or Fe (CrPt₃, FePt, FePt₃ and Fe₃Pt) lay about as far below.", "r²SCAN can give a metal moments that are too large, or that the real one lacks, and can choose the wrong order."], "caution": "Some of these results are doubtful; see the notes after them.", "structure": {"cell": {"a": 4.21, "b": 5.951, "c": 12.621}, "sites": [["Fe", "2a", 0, 0, 0], ["Ru", "4h", 0, 0.2527, 0.5], ["Ru", "8l", 0, 0.2485, 0.1651], ["Al", "2d", 0.5, 0, 0.5], ["Al", "4i", 0, 0, 0.3329], ["Al", "4j", 0.5, 0, 0.1663]], "relaxed_in": "r²SCAN", "before_relaxation": {"source": "a calculated one from the Alexandria database", "space_group": "Immm", "cell": {"a": 4.237, "b": 6.009, "c": 12.697}, "sites": [["Fe", "2a", 0, 0, 0], ["Ru", "4h", 0, 0.2517, 0.5], ["Ru", "8l", 0, 0.2489, 0.1649], ["Al", "2d", 0.5, 0, 0.5], ["Al", "4i", 0, 0, 0.3325], ["Al", "4j", 0.5, 0, 0.1656]]}}, "values": {"formation_energy_eV_per_atom": -0.609, "energy_above_hull_meV_per_atom": 6, "cohesive_energy_eV_per_atom": 5.64, "band_gap_eV": 0.0, "states_at_fermi_level_per_eV_per_atom": 0.6, "unenhanced_sommerfeld_coefficient_mJ_per_K2_per_mol_of_atoms": 1.41, "density_g_per_cm3": 8.37, "volume_Å3_per_atom": 13.17, "magnetic_order": "antiferromagnetic", "kind_of_order_is_decided_in_this_method": true, "net_moment_μB_per_formula_unit": 0.0, "dimensions_of_bonding": 3, "is_polar": false, "nearest_neighbours_Å": {"Fe–Ru": 2.55, "Ru–Al": 2.56}, "neighbours": {"Fe": "8 Ru (4 at 2.55 and 4 at 2.57 Å) and 6 Al (4 at 2.97 and 2 at 2.98 Å)", "Ru1": "6 Al (2 at 2.56 and 4 at 2.59 Å), 2 Fe at 2.57 Å and 6 Ru (1 at 2.94, 4 at 2.96 and 1 at 3.01 Å)", "Ru2": "1 Fe at 2.55 Å, 7 Al (3 at 2.57, 3 at 2.58 and 1 at 2.60 Å) and 6 Ru (3 at 2.96, 1 at 2.99 and 2 at 3.00 Å)", "Al1": "8 Ru (4 at 2.57 and 4 at 2.59 Å), 2 Fe at 2.98 Å and 4 Al at 2.98 Å", "Al2": "8 Ru (6 at 2.58 and 2 at 2.59 Å) and 6 Al at 2.98 Å", "Al3": "8 Ru (2 at 2.56, 4 at 2.57 and 2 at 2.60 Å), 2 Fe at 2.97 Å and 4 Al at 2.98 Å"}, "lowest_mixture_of_other_formulas": [{"formula": "FeRu4Al3", "space_group": "P4/mmm", "share_of_atoms": 0.667, "formation_energy_eV_per_atom": -0.566, "structure_is_by_analogy": true}, {"formula": "RuAl", "space_group": "Pm-3m", "share_of_atoms": 0.333, "formation_energy_eV_per_atom": -0.712, "structure_is_from": "the Materials Project"}], "energy_above_that_mixture_meV_per_atom": 6}, "notes_on_the_results": {"notes": ["Another structure of this formula, one built by analogy with a form of URu₆Al₅, in space group Cmmm, lies 2 meV per atom below the crystal, which counts as a tie, and has nearly the same volume."]}, "run_times": {"relaxation_and_ground_state": ["The learned potential PET-OMat, first guess at the structure, which DFT may not use (12 atoms): 11 s on 4 vCPUs (Intel Xeon).", "r²SCAN single point, 2 runs (12 atoms): 13 s (320 k-points, light settings) and 14 s (64 k-points, spin-polarised) on 4 vCPUs (AMD EPYC).", "r²SCAN single point, 10 runs (spin-polarised): from 8 s (12 atoms, 320 k-points, light settings) to 34 s (24 atoms, 288 k-points) on 16 vCPUs (AMD EPYC), summing to 2.8 min.", "r²SCAN relaxation, 2 runs (spin-polarised): 13 s (12 atoms, 243 k-points, 5 steps) and 21 s (24 atoms, 5×5×5 k-mesh, 4 steps) on 16 vCPUs (AMD EPYC).", "r²SCAN single point with band energies (24 atoms, 288 k-points, bands at 241 k-points, spin-polarised): 79 s on 16 vCPUs (AMD EPYC).", "Together these used 77 vCPU-minutes."]}}